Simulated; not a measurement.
{"material": "monolayer ZrS₂ on Au(100)", "family": "contacts to monolayer semiconductors", "design": {"channel": "ZrS2", "contact": "Au", "face": "(100)"}, "system": "monolayer ZrS₂ on Au(100)", "channel": "ZrS₂", "contact": "Au", "contact_structure": "fcc", "contact_face": "(100)", "method": "One unstrained sheet on a slab of the contact, relaxed in r²SCAN+rVV10 by our DFT code, with 0.1 eV of Gaussian smearing, from a structure that the learned potential PET-MAD had chosen and relaxed. The free sheet's HSE06 band edges, with spin–orbit shifts from r²SCAN in VASP, are placed by the electrostatic potential at the sheet's innermost atoms. The values are the cells' weighted mean.", "check_against_measurements": {"summary": "Against published spectra of 18 monolayers on clean conductors (such as those of Bruix et al.), hole barriers were 0.20 eV off (root mean square, and 0.64 at worst), and the change from one channel to another 0.13 eV off, while three monolayer transistors' electron barriers (Xing et al. and Liu et al.) were 0.16 to 0.63 eV under the calculated ones. The change from one contact to another is much less sure: in those spectra it was 0.23 eV off, no better than predicting no change (0.20), and in devices, mostly of thicker flakes that were calculated as one sheet, it was 0.34 eV off against 0.42, a gain that rests on one laboratory's series, with only 5 of 14 large calculated changes measured at half their size or more. One more measured contact gave no result, as its relaxation didn't settle. A later comparison, with one spectrum each of MoSSe, WSSe, PtTe₂, phosphorene, arsenene and PbI₂ (such as that of Sakano et al.), was worse: their hole barriers were 0.38 eV off (0.73 for phosphorene), and a change of channel 0.41 eV, against 0.73 for predicting none. Beyond those, only the dichalcogenides of Mo and W, PtSe₂, InSe and GaSe were compared. The other properties, the metallic compounds and most of the other contacts weren't.", "properties": {"electron barrier": {"bar": "missed, with an error of 0.23 eV in a change of contact in spectra, against 0.20 for predicting no change, though it met the bar in devices and, over all the spectra, for a change of channel", "least_change_taken_as_resolved": "0.45 eV"}, "hole barrier": {"bar": "missed, with an error of 0.23 eV in a change of contact in spectra, against 0.20 for predicting no change, though it met the bar in devices and, over all the spectra, for a change of channel", "least_change_taken_as_resolved": "0.45 eV"}}, "failed": {"a barrier's change between two contacts, against spectra": "an error in a change of 0.23 eV, against a bar of 0.40 and 0.20 for predicting no change, though it beat that against devices"}}, "limits": "This is an ideal, clean and static contact to an undoped sheet, unlike a metal that is evaporated straight onto one. The free sheet's edges are moved rigidly, which leaves out the contact's screening of the gap and the mixing of their states. Barriers read from transistors can be far lower. Only pure Fe, Co and Ni have spin, and no charge density wave is looked for, though a contact's free top layer can relax into one. The sheet can shift one thin slab's work function by up to about 0.3 eV.", "caution": "Some of these results are doubtful; see the notes after them.", "definitions": "The electron barrier is the sheet's conduction edge less the Fermi level, and the hole barrier the Fermi level less its valence edge. The spacing is between the two facing planes of atoms. The work of separation parts the two without letting either relax.", "free_sheet": {"structure": "1T", "lattice_A": [3.678, 3.678], "ionisation_energy_eV": 7.059, "electron_affinity_eV": 5.073}, "values": {"electron_barrier_eV": 0.357, "hole_barrier_eV": 1.629, "work_function_of_slab_underside_eV": 5.17, "vacuum_level_change_on_adding_sheet_eV": 0.134, "rigid_work_of_separation_J_per_m2": 0.715, "spacing_between_outer_planes_A": 2.538}, "cells": [{"contact_thickness": "5 planes", "contact_strains": [0.0228, -0.0379], "area_A2": 140.59, "weight": 0.5, "values": {"electron_barrier_eV": 0.363, "hole_barrier_eV": 1.623, "work_function_of_slab_underside_eV": 5.169, "vacuum_level_change_on_adding_sheet_eV": 0.135, "rigid_work_of_separation_J_per_m2": 0.705, "spacing_between_outer_planes_A": 2.544}, "largest_force_eV_per_A": 0.02, "structure_from_learned_potential": {"cell_A": [[-0.0, 6.371, 0.0], [-22.069, 0.0, 0.0], [0.0, 0.0, 27.955]], "symbols": ["Zr", "S", "S", "Zr", "S", "S", "Zr", "S", "S", "Zr", "S", "S", "Zr", "S", "S", "Zr", "S", "S", "Zr", "S", "S", "Zr", "S", "S", "Zr", "S", "S", "Zr", "S", "S", "Zr", "S", "S", "Zr", "S", "S", "Au", "Au", "Au", "Au", "Au", "Au", "Au", "Au", "Au", "Au", "Au", "Au", "Au", "Au", "Au", "Au", "Au", "Au", "Au", "Au", "Au", "Au", "Au", "Au", "Au", "Au", "Au", "Au", "Au", "Au", "Au", "Au", "Au", "Au", "Au", "Au", "Au", "Au", "Au", "Au", "Au", "Au", "Au", "Au", "Au", "Au", "Au", "Au", "Au", "Au", "Au", "Au", "Au", "Au", "Au", "Au", "Au", "Au", "Au", "Au", "Au", "Au", "Au", "Au", "Au", "Au", "Au", "Au", "Au", "Au", "Au", "Au", "Au", "Au", "Au", "Au", "Au", "Au", "Au", "Au", "Au", "Au", "Au", "Au", "Au"], "positions_A": [[-40.04, 6.339, 19.555], [-40.049, 8.473, 20.955], [-38.249, 7.374, 18.01], [-41.872, 9.545, 19.522], [-41.907, 11.666, 20.938], [-40.053, 10.624, 18.016], [-36.404, 6.306, 19.467], [-36.407, 8.411, 20.927], [-34.552, 7.367, 18.023], [-38.224, 9.5, 19.491], [-38.205, 11.612, 20.936], [-36.385, 10.512, 17.997], [-32.722, 6.3, 19.554], [-32.699, 8.452, 20.937], [-30.93, 7.365, 18.017], [-34.564, 9.486, 19.536], [-34.585, 11.62, 20.939], [-32.764, 10.582, 18.025], [-29.022, 6.342, 19.415], [-29.013, 8.452, 20.866], [-27.131, 7.423, 17.984], [-30.877, 9.502, 19.467], [-30.829, 11.628, 20.895], [-29.028, 10.55, 17.984], [-25.314, 6.367, 19.525], [-25.319, 8.512, 20.907], [-23.48, 7.429, 18.007], [-27.166, 9.544, 19.468], [-27.19, 11.673, 20.885], [-25.308, 10.652, 18.003], [-21.638, 6.364, 19.452], [-21.653, 8.47, 20.908], [-19.766, 7.425, 18.015], [-23.47, 9.55, 19.466], [-23.461, 11.668, 20.906], [-21.599, 10.587, 17.985], [-2.612, 5.233, 15.455], [-1.338, 2.609, 15.422], [-0.038, 0.014, 15.4], [-5.201, 4.128, 15.41], [-3.915, 1.496, 15.438], [-9.053, 5.624, 15.399], [-7.772, 3.002, 15.446], [-6.499, 0.376, 15.434], [-11.624, 4.482, 15.456], [-10.338, 1.866, 15.39], [-15.564, 6.011, 15.397], [-14.251, 3.396, 15.478], [-12.941, 0.75, 15.5], [-18.17, 4.841, 15.488], [-16.856, 2.234, 15.405], [-20.814, 3.762, 15.452], [-19.478, 1.118, 15.498], [-1.947, 0.75, 13.358], [-0.649, 4.497, 13.358], [-21.42, 1.874, 13.358], [-4.544, 5.996, 13.358], [-3.245, 3.373, 13.358], [-8.438, 1.124, 13.358], [-7.14, 4.872, 13.358], [-5.842, 2.248, 13.358], [-11.034, 0.0, 13.358], [-9.736, 3.748, 13.358], [-14.929, 1.499, 13.358], [-13.631, 5.246, 13.358], [-12.332, 2.623, 13.358], [-17.525, 0.375, 13.358], [-16.227, 4.122, 13.358], [-20.122, 5.621, 13.358], [-18.823, 2.998, 13.358], [-1.298, 2.623, 11.235], [-22.069, 0.0, 11.235], [-20.771, 3.748, 11.235], [-3.894, 1.499, 11.235], [-2.596, 5.246, 11.235], [-7.789, 2.998, 11.235], [-6.491, 0.375, 11.235], [-5.193, 4.122, 11.235], [-10.385, 1.874, 11.235], [-9.087, 5.621, 11.235], [-14.28, 3.373, 11.235], [-12.982, 0.75, 11.235], [-11.683, 4.497, 11.235], [-16.876, 2.248, 11.235], [-15.578, 5.996, 11.235], [-19.472, 1.124, 11.235], [-18.174, 4.872, 11.235], [-0.649, 4.497, 9.102], [-21.42, 1.874, 9.102], [-20.122, 5.621, 9.102], [-3.245, 3.373, 9.102], [-1.947, 0.75, 9.102], [-7.14, 4.872, 9.102], [-5.842, 2.248, 9.102], [-4.544, 5.996, 9.102], [-9.736, 3.748, 9.102], [-8.438, 1.124, 9.102], [-13.631, 5.246, 9.102], [-12.332, 2.623, 9.102], [-11.034, 0.0, 9.102], [-16.227, 4.122, 9.102], [-14.929, 1.499, 9.102], [-18.823, 2.998, 9.102], [-17.525, 0.375, 9.102], [0.0, 0.0, 7.0], [-20.771, 3.748, 7.0], [-19.472, 1.124, 7.0], [-2.596, 5.246, 7.0], [-1.298, 2.623, 7.0], [-6.491, 0.375, 7.0], [-5.193, 4.122, 7.0], [-3.894, 1.499, 7.0], [-9.087, 5.621, 7.0], [-7.789, 2.998, 7.0], [-12.982, 0.75, 7.0], [-11.683, 4.497, 7.0], [-10.385, 1.874, 7.0], [-15.578, 5.996, 7.0], [-14.28, 3.373, 7.0], [-18.174, 4.872, 7.0], [-16.876, 2.248, 7.0]]}, "structure_after_dft": {"cell_A": [[-0.0, 6.371, 0.0], [-22.069, 0.0, 0.0], [0.0, 0.0, 27.955]], "symbols": ["Zr", "S", "S", "Zr", "S", "S", "Zr", "S", "S", "Zr", "S", "S", "Zr", "S", "S", "Zr", "S", "S", "Zr", "S", "S", "Zr", "S", "S", "Zr", "S", "S", "Zr", "S", "S", "Zr", "S", "S", "Zr", "S", "S", "Au", "Au", "Au", "Au", "Au", "Au", "Au", "Au", "Au", "Au", "Au", "Au", "Au", "Au", "Au", "Au", "Au", "Au", "Au", "Au", "Au", "Au", "Au", "Au", "Au", "Au", "Au", "Au", "Au", "Au", "Au", "Au", "Au", "Au", "Au", "Au", "Au", "Au", "Au", "Au", "Au", "Au", "Au", "Au", "Au", "Au", "Au", "Au", "Au", "Au", "Au", "Au", "Au", "Au", "Au", "Au", "Au", "Au", "Au", "Au", "Au", "Au", "Au", "Au", "Au", "Au", "Au", "Au", "Au", "Au", "Au", "Au", "Au", "Au", "Au", "Au", "Au", "Au", "Au", "Au", "Au", "Au", "Au", "Au", "Au"], "positions_A": [[-40.048, 6.34, 19.487], [-40.05, 8.468, 20.893], [-38.248, 7.374, 17.952], [-41.871, 9.539, 19.46], [-41.905, 11.66, 20.882], [-40.055, 10.617, 17.96], [-36.398, 6.306, 19.413], [-36.404, 8.414, 20.866], [-34.56, 7.367, 17.953], [-38.224, 9.508, 19.434], [-38.212, 11.619, 20.875], [-36.389, 10.518, 17.942], [-32.724, 6.306, 19.468], [-32.697, 8.447, 20.864], [-30.914, 7.372, 17.949], [-34.567, 9.484, 19.464], [-34.57, 11.617, 20.871], [-32.759, 10.577, 17.956], [-29.016, 6.333, 19.366], [-29.008, 8.457, 20.804], [-27.141, 7.428, 17.91], [-30.873, 9.502, 19.408], [-30.837, 11.634, 20.829], [-29.026, 10.556, 17.917], [-25.309, 6.37, 19.429], [-25.323, 8.504, 20.837], [-23.464, 7.441, 17.939], [-27.16, 9.539, 19.399], [-27.178, 11.672, 20.813], [-25.295, 10.647, 17.93], [-21.629, 6.367, 19.404], [-21.656, 8.474, 20.858], [-19.774, 7.425, 17.953], [-23.463, 9.558, 19.416], [-23.474, 11.68, 20.844], [-21.604, 10.592, 17.934], [-2.621, 5.222, 15.42], [-1.332, 2.604, 15.385], [-0.042, 0.012, 15.368], [-5.208, 4.119, 15.363], [-3.918, 1.493, 15.395], [-9.065, 5.632, 15.356], [-7.788, 3.011, 15.398], [-6.5, 0.373, 15.385], [-11.622, 4.465, 15.426], [-10.349, 1.858, 15.353], [-15.573, 6.015, 15.365], [-14.264, 3.414, 15.428], [-12.951, 0.746, 15.438], [-18.17, 4.833, 15.437], [-16.855, 2.23, 15.378], [-20.829, 3.781, 15.43], [-19.496, 1.131, 15.43], [-1.947, 0.75, 13.335], [-0.649, 4.497, 13.335], [-21.42, 1.874, 13.335], [-4.544, 5.996, 13.335], [-3.245, 3.373, 13.335], [-8.438, 1.124, 13.335], [-7.14, 4.872, 13.335], [-5.842, 2.248, 13.335], [-11.034, 0.0, 13.335], [-9.736, 3.748, 13.335], [-14.929, 1.499, 13.335], [-13.631, 5.246, 13.335], [-12.332, 2.623, 13.335], [-17.525, 0.375, 13.335], [-16.227, 4.122, 13.335], [-20.122, 5.621, 13.335], [-18.823, 2.998, 13.335], [-1.298, 2.623, 11.248], [-22.069, 0.0, 11.248], [-20.771, 3.748, 11.248], [-3.894, 1.499, 11.248], [-2.596, 5.246, 11.248], [-7.789, 2.998, 11.248], [-6.491, 0.375, 11.248], [-5.193, 4.122, 11.248], [-10.385, 1.874, 11.248], [-9.087, 5.621, 11.248], [-14.28, 3.373, 11.248], [-12.982, 0.75, 11.248], [-11.683, 4.497, 11.248], [-16.876, 2.248, 11.248], [-15.578, 5.996, 11.248], [-19.472, 1.124, 11.248], [-18.174, 4.872, 11.248], [-0.649, 4.497, 9.169], [-21.42, 1.874, 9.169], [-20.122, 5.621, 9.169], [-3.245, 3.373, 9.169], [-1.947, 0.75, 9.169], [-7.14, 4.872, 9.169], [-5.842, 2.248, 9.169], [-4.544, 5.996, 9.169], [-9.736, 3.748, 9.169], [-8.438, 1.124, 9.169], [-13.631, 5.246, 9.169], [-12.332, 2.623, 9.169], [-11.034, 0.0, 9.169], [-16.227, 4.122, 9.169], [-14.929, 1.499, 9.169], [-18.823, 2.998, 9.169], [-17.525, 0.375, 9.169], [0.0, 0.0, 7.112], [-20.771, 3.748, 7.112], [-19.472, 1.124, 7.112], [-2.596, 5.246, 7.112], [-1.298, 2.623, 7.112], [-6.491, 0.375, 7.112], [-5.193, 4.122, 7.112], [-3.894, 1.499, 7.112], [-9.087, 5.621, 7.112], [-7.789, 2.998, 7.112], [-12.982, 0.75, 7.112], [-11.683, 4.497, 7.112], [-10.385, 1.874, 7.112], [-15.578, 5.996, 7.112], [-14.28, 3.373, 7.112], [-18.174, 4.872, 7.112], [-16.876, 2.248, 7.112]]}}, {"contact_thickness": "6 planes", "contact_strains": [0.0228, -0.0379], "area_A2": 140.59, "weight": 0.5, "values": {"electron_barrier_eV": 0.352, "hole_barrier_eV": 1.634, "work_function_of_slab_underside_eV": 5.17, "vacuum_level_change_on_adding_sheet_eV": 0.134, "rigid_work_of_separation_J_per_m2": 0.725, "spacing_between_outer_planes_A": 2.531}, "largest_force_eV_per_A": 0.019, "structure_from_learned_potential": {"cell_A": [[-0.0, 6.371, 0.0], [-22.069, 0.0, 0.0], [0.0, 0.0, 30.075]], "symbols": ["Zr", "S", "S", "Zr", "S", "S", "Zr", "S", "S", "Zr", "S", "S", "Zr", "S", "S", "Zr", "S", "S", "Zr", "S", "S", "Zr", "S", "S", "Zr", "S", "S", "Zr", "S", "S", "Zr", "S", "S", "Zr", "S", "S", "Au", "Au", "Au", "Au", "Au", "Au", "Au", "Au", "Au", "Au", "Au", "Au", "Au", "Au", "Au", "Au", "Au", "Au", "Au", "Au", "Au", "Au", "Au", "Au", "Au", "Au", "Au", "Au", "Au", "Au", "Au", "Au", "Au", "Au", "Au", "Au", "Au", "Au", "Au", "Au", "Au", "Au", "Au", "Au", "Au", "Au", "Au", "Au", "Au", "Au", "Au", "Au", "Au", "Au", "Au", "Au", "Au", "Au", "Au", "Au", "Au", "Au", "Au", "Au", "Au", "Au", "Au", "Au", "Au", "Au", "Au", "Au", "Au", "Au", "Au", "Au", "Au", "Au", "Au", "Au", "Au", "Au", "Au", "Au", "Au", "Au", "Au", "Au", "Au", "Au", "Au", "Au", "Au", "Au", "Au", "Au", "Au", "Au", "Au", "Au", "Au", "Au"], "positions_A": [[-18.426, 5.224, 21.586], [-18.408, 7.345, 23.024], [-16.548, 6.275, 20.112], [-20.273, 8.404, 21.646], [-20.265, 10.548, 23.038], [-18.436, 9.467, 20.138], [-14.742, 5.239, 21.641], [-14.77, 7.363, 23.053], [-12.918, 6.324, 20.132], [-16.583, 8.42, 21.575], [-16.593, 10.53, 23.024], [-14.706, 9.496, 20.131], [-11.089, 5.204, 21.596], [-11.075, 7.311, 23.054], [-9.237, 6.231, 20.122], [-12.904, 8.409, 21.666], [-12.912, 10.543, 23.065], [-11.097, 9.443, 20.126], [-7.432, 5.194, 21.671], [-7.452, 7.326, 23.075], [-5.642, 6.279, 20.148], [-9.267, 8.387, 21.604], [-9.282, 10.494, 23.054], [-7.42, 9.452, 20.152], [-3.761, 5.189, 21.587], [-3.725, 7.305, 23.035], [-1.908, 6.233, 20.122], [-5.595, 8.372, 21.677], [-5.575, 10.515, 23.068], [-3.8, 9.413, 20.142], [-0.058, 5.212, 21.623], [-0.072, 7.347, 23.031], [1.786, 6.309, 20.144], [-1.911, 8.389, 21.576], [-1.913, 10.506, 23.015], [-0.042, 9.467, 20.132], [-2.566, 5.258, 17.586], [-1.28, 2.626, 17.574], [0.014, -0.001, 17.531], [-5.142, 4.122, 17.512], [-3.851, 1.514, 17.53], [-9.07, 5.644, 17.606], [-7.752, 2.998, 17.626], [-6.431, 0.361, 17.579], [-11.687, 4.486, 17.518], [-10.39, 1.892, 17.526], [-15.631, 6.01, 17.574], [-14.302, 3.36, 17.621], [-12.996, 0.714, 17.597], [-18.213, 4.869, 17.544], [-16.924, 2.264, 17.528], [-20.767, 3.741, 17.541], [-19.482, 1.114, 17.566], [-1.947, 0.75, 15.481], [-0.649, 4.497, 15.481], [-21.42, 1.874, 15.481], [-4.544, 5.996, 15.481], [-3.245, 3.373, 15.481], [-8.438, 1.124, 15.481], [-7.14, 4.872, 15.481], [-5.842, 2.248, 15.481], [-11.034, 0.0, 15.481], [-9.736, 3.748, 15.481], [-14.929, 1.499, 15.481], [-13.631, 5.246, 15.481], [-12.332, 2.623, 15.481], [-17.525, 0.375, 15.481], [-16.227, 4.122, 15.481], [-20.122, 5.621, 15.481], [-18.823, 2.998, 15.481], [-1.298, 2.623, 13.355], [-22.069, 0.0, 13.355], [-20.771, 3.748, 13.355], [-3.894, 1.499, 13.355], [-2.596, 5.246, 13.355], [-7.789, 2.998, 13.355], [-6.491, 0.375, 13.355], [-5.193, 4.122, 13.355], [-10.385, 1.874, 13.355], [-9.087, 5.621, 13.355], [-14.28, 3.373, 13.355], [-12.982, 0.75, 13.355], [-11.683, 4.497, 13.355], [-16.876, 2.248, 13.355], [-15.578, 5.996, 13.355], [-19.472, 1.124, 13.355], [-18.174, 4.872, 13.355], [-0.649, 4.497, 11.231], [-21.42, 1.874, 11.231], [-20.122, 5.621, 11.231], [-3.245, 3.373, 11.231], [-1.947, 0.75, 11.231], [-7.14, 4.872, 11.231], [-5.842, 2.248, 11.231], [-4.544, 5.996, 11.231], [-9.736, 3.748, 11.231], [-8.438, 1.124, 11.231], [-13.631, 5.246, 11.231], [-12.332, 2.623, 11.231], [-11.034, 0.0, 11.231], [-16.227, 4.122, 11.231], [-14.929, 1.499, 11.231], [-18.823, 2.998, 11.231], [-17.525, 0.375, 11.231], [0.0, 0.0, 9.101], [-20.771, 3.748, 9.101], [-19.472, 1.124, 9.101], [-2.596, 5.246, 9.101], [-1.298, 2.623, 9.101], [-6.491, 0.375, 9.101], [-5.193, 4.122, 9.101], [-3.894, 1.499, 9.101], [-9.087, 5.621, 9.101], [-7.789, 2.998, 9.101], [-12.982, 0.75, 9.101], [-11.683, 4.497, 9.101], [-10.385, 1.874, 9.101], [-15.578, 5.996, 9.101], [-14.28, 3.373, 9.101], [-18.174, 4.872, 9.101], [-16.876, 2.248, 9.101], [-21.42, 1.874, 7.0], [-20.122, 5.621, 7.0], [-18.823, 2.998, 7.0], [-1.947, 0.75, 7.0], [-0.649, 4.497, 7.0], [-5.842, 2.248, 7.0], [-4.544, 5.996, 7.0], [-3.245, 3.373, 7.0], [-8.438, 1.124, 7.0], [-7.14, 4.872, 7.0], [-12.332, 2.623, 7.0], [-11.034, 0.0, 7.0], [-9.736, 3.748, 7.0], [-14.929, 1.499, 7.0], [-13.631, 5.246, 7.0], [-17.525, 0.375, 7.0], [-16.227, 4.122, 7.0]]}, "structure_after_dft": {"cell_A": [[-0.0, 6.371, 0.0], [-22.069, 0.0, 0.0], [0.0, 0.0, 30.075]], "symbols": ["Zr", "S", "S", "Zr", "S", "S", "Zr", "S", "S", "Zr", "S", "S", "Zr", "S", "S", "Zr", "S", "S", "Zr", "S", "S", "Zr", "S", "S", "Zr", "S", "S", "Zr", "S", "S", "Zr", "S", "S", "Zr", "S", "S", "Au", "Au", "Au", "Au", "Au", "Au", "Au", "Au", "Au", "Au", "Au", "Au", "Au", "Au", "Au", "Au", "Au", "Au", "Au", "Au", "Au", "Au", "Au", "Au", "Au", "Au", "Au", "Au", "Au", "Au", "Au", "Au", "Au", "Au", "Au", "Au", "Au", "Au", "Au", "Au", "Au", "Au", "Au", "Au", "Au", "Au", "Au", "Au", "Au", "Au", "Au", "Au", "Au", "Au", "Au", "Au", "Au", "Au", "Au", "Au", "Au", "Au", "Au", "Au", "Au", "Au", "Au", "Au", "Au", "Au", "Au", "Au", "Au", "Au", "Au", "Au", "Au", "Au", "Au", "Au", "Au", "Au", "Au", "Au", "Au", "Au", "Au", "Au", "Au", "Au", "Au", "Au", "Au", "Au", "Au", "Au", "Au", "Au", "Au", "Au", "Au", "Au"], "positions_A": [[-18.412, 5.24, 21.489], [-18.421, 7.36, 22.926], [-16.536, 6.29, 20.028], [-20.267, 8.412, 21.521], [-20.269, 10.553, 22.918], [-18.413, 9.48, 20.033], [-14.737, 5.24, 21.559], [-14.773, 7.363, 22.979], [-12.918, 6.32, 20.053], [-16.568, 8.431, 21.499], [-16.603, 10.544, 22.945], [-14.705, 9.501, 20.05], [-11.09, 5.208, 21.523], [-11.085, 7.311, 22.982], [-9.246, 6.224, 20.047], [-12.91, 8.412, 21.583], [-12.915, 10.54, 22.989], [-11.099, 9.436, 20.047], [-7.447, 5.178, 21.586], [-7.448, 7.308, 22.995], [-5.651, 6.262, 20.061], [-9.271, 8.376, 21.531], [-9.285, 10.484, 22.982], [-7.434, 9.436, 20.066], [-3.771, 5.177, 21.5], [-3.721, 7.299, 22.937], [-1.926, 6.218, 20.01], [-5.612, 8.36, 21.584], [-5.573, 10.5, 22.978], [-3.81, 9.401, 20.044], [-0.06, 5.206, 21.501], [-0.064, 7.343, 22.907], [1.8, 6.316, 20.026], [-1.919, 8.374, 21.471], [-1.901, 10.497, 22.905], [-0.052, 9.464, 20.008], [-2.581, 5.274, 17.528], [-1.28, 2.617, 17.514], [0.013, -0.012, 17.468], [-5.151, 4.114, 17.461], [-3.867, 1.528, 17.478], [-9.089, 5.667, 17.542], [-7.76, 2.987, 17.548], [-6.424, 0.337, 17.539], [-11.68, 4.483, 17.48], [-10.401, 1.902, 17.492], [-15.644, 6.024, 17.535], [-14.314, 3.369, 17.543], [-12.993, 0.702, 17.551], [-18.206, 4.861, 17.49], [-16.92, 2.264, 17.484], [-20.772, 3.738, 17.478], [-19.486, 1.107, 17.507], [-1.947, 0.75, 15.445], [-0.649, 4.497, 15.445], [-21.42, 1.874, 15.445], [-4.544, 5.996, 15.445], [-3.245, 3.373, 15.445], [-8.438, 1.124, 15.445], [-7.14, 4.872, 15.445], [-5.842, 2.248, 15.445], [-11.034, 0.0, 15.445], [-9.736, 3.748, 15.445], [-14.929, 1.499, 15.445], [-13.631, 5.246, 15.445], [-12.332, 2.623, 15.445], [-17.525, 0.375, 15.445], [-16.227, 4.122, 15.445], [-20.122, 5.621, 15.445], [-18.823, 2.998, 15.445], [-1.298, 2.623, 13.36], [-22.069, 0.0, 13.36], [-20.771, 3.748, 13.36], [-3.894, 1.499, 13.36], [-2.596, 5.246, 13.36], [-7.789, 2.998, 13.36], [-6.491, 0.375, 13.36], [-5.193, 4.122, 13.36], [-10.385, 1.874, 13.36], [-9.087, 5.621, 13.36], [-14.28, 3.373, 13.36], [-12.982, 0.75, 13.36], [-11.683, 4.497, 13.36], [-16.876, 2.248, 13.36], [-15.578, 5.996, 13.36], [-19.472, 1.124, 13.36], [-18.174, 4.872, 13.36], [-0.649, 4.497, 11.275], [-21.42, 1.874, 11.275], [-20.122, 5.621, 11.275], [-3.245, 3.373, 11.275], [-1.947, 0.75, 11.275], [-7.14, 4.872, 11.275], [-5.842, 2.248, 11.275], [-4.544, 5.996, 11.275], [-9.736, 3.748, 11.275], [-8.438, 1.124, 11.275], [-13.631, 5.246, 11.275], [-12.332, 2.623, 11.275], [-11.034, 0.0, 11.275], [-16.227, 4.122, 11.275], [-14.929, 1.499, 11.275], [-18.823, 2.998, 11.275], [-17.525, 0.375, 11.275], [0.0, 0.0, 9.194], [-20.771, 3.748, 9.194], [-19.472, 1.124, 9.194], [-2.596, 5.246, 9.194], [-1.298, 2.623, 9.194], [-6.491, 0.375, 9.194], [-5.193, 4.122, 9.194], [-3.894, 1.499, 9.194], [-9.087, 5.621, 9.194], [-7.789, 2.998, 9.194], [-12.982, 0.75, 9.194], [-11.683, 4.497, 9.194], [-10.385, 1.874, 9.194], [-15.578, 5.996, 9.194], [-14.28, 3.373, 9.194], [-18.174, 4.872, 9.194], [-16.876, 2.248, 9.194], [-21.42, 1.874, 7.136], [-20.122, 5.621, 7.136], [-18.823, 2.998, 7.136], [-1.947, 0.75, 7.136], [-0.649, 4.497, 7.136], [-5.842, 2.248, 7.136], [-4.544, 5.996, 7.136], [-3.245, 3.373, 7.136], [-8.438, 1.124, 7.136], [-7.14, 4.872, 7.136], [-12.332, 2.623, 7.136], [-11.034, 0.0, 7.136], [-9.736, 3.748, 7.136], [-14.929, 1.499, 7.136], [-13.631, 5.246, 7.136], [-17.525, 0.375, 7.136], [-16.227, 4.122, 7.136]]}}], "notes_on_the_results": {"known_limit": "For monolayer ZrS₂ on Au(100), the barriers depend on where in the sheet its HSE06 edges are lined up. If r²SCAN+rVV10's potential is read at the face that is away from the contact, in place of the innermost atoms, the electron barrier is about 0.15 eV lower, and the hole barrier as much higher, which is 7% of the sheet's gap. Which reading is the better is untested here, so that is an uncertainty, and not a correction. Both come from the same runs of our DFT code, and differ because the contact doesn't shift the potential evenly through the sheet.", "notes": ["some of the sheet's atoms lie about a bond's length from the contact's, so mixed states may lie in its gap"]}, "run_times": ["starting structure from the learned potential PET-MAD, 2 runs (121 to 138 atoms): 39 to 41 s each on 16 vCPUs (AMD EPYC).", "r²SCAN+rVV10 relaxation in our DFT code, 2 runs (121 to 138 atoms): 403 to 834 s each on 60 vCPUs (AMD EPYC).", "r²SCAN+rVV10 single point in our DFT code, 2 runs (121 to 138 atoms): 244 to 313 s each on 60 vCPUs (AMD EPYC).", "r²SCAN+rVV10 single points on the whole and its two parts in our DFT code, 2 runs (121 to 138 atoms): 440 to 448 s each on 60 vCPUs (AMD EPYC)."]}